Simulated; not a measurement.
{"reaction": "Pt(vtms)(CO)3 → Pt(vtms)(CO)2 + CO", "what": "Loss of CO from tricarbonyl(vinyltrimethylsilane)platinum as a neutral molecule, in the gas", "ligands": {"vtms": "vinyltrimethylsilane", "CO": "carbonyl"}, "about": "Each species is calculated as one uncharged molecule in vacuum, in its lowest form found, whatever its form in a real solid, liquid or vapour. Molecules are chosen to fill series, and some have never been made.", "series": ["Loss of CO from Pt(CO)3Z (Z neutral) as a neutral molecule, in the gas"], "method": {"program": "The DFT code, in Gaussian basis sets, with all electrons and scalar relativity (X2C).", "structures": "Shapes, conformers and spins were searched with the learned potential OrbMol-v2. The lowest few of each spin were then relaxed in PBE0-D3(BJ), which also gave the harmonic vibrations. That used x2c-TZVPPall on C and H, and the energies' basis on other atoms.", "energies": "Single points on those structures, each with a search for lower electronic states, in x2c-TZVPPall (quadruple zeta from K on) with added diffuse functions, and with no counterpoise correction. Open shells are unrestricted, and so is a singlet where that lowers it. Each species has the spin that is lowest in ωB97M-V, which is the main method. ωB97M(2) is a double hybrid.", "CCSD(T)": "On restricted Hartree–Fock orbitals, in x2c-TZVPPall, plus MP2's change on going to x2c-QZVPPall with added diffuse functions. Hf to Hg instead have cc-pwCVTZ-PP and cc-pwCVQZ-PP, with core potentials. The valence is correlated, with any shells just under it, and the rest is frozen. It isn't extrapolated to a complete basis.", "thermal_terms": "An ideal gas at 1 bar, of rigid rotors with PBE0-D3(BJ)'s unscaled harmonic vibrations. The entropy of modes under about 100 cm⁻¹ is damped by Grimme's formula. Only one conformer counts, so entropies and free energies of floppy molecules are rough. All the methods share these terms, and the spin–orbit shift.", "charges_and_bond_orders": "Intrinsic charges and spin populations come from the DFT code's own form of intrinsic atomic orbitals, and bond orders are Wiberg–Mayer indices in similar orbitals.", "spin_orbit_coupling": "Its shift is that of self-consistent two-component PBE0, in a triple-zeta basis with spin–orbit core potentials on heavy atoms. A light degenerate radical has its first-order lowering instead, and a free F, Cl or Br atom has its hydride's shift plus that lowering (an atom's from the DFT code's built-in PBE atom)."}, "check_against_measurements": "This reaction counts as unchecked, as the check had too few cases like it. On 25 measured binding enthalpies of neutral ligands (mostly CO on transition metals, and amines and ethers on group 13), ωB97M-V is off by a mean of 13 kJ/mol (12%), and misses the marks that were set beforehand.", "check_of_the_search": "Of 139 random reactions that were searched again, with 2.5 times the effort and other random starts, 0 of 263 species and 2 of 32 saddles came out over 4 kJ/mol lower. The largest fall in a barrier was 41 kJ/mol (13%). The reaction enthalpies moved by a mean of 0.1 kJ/mol (0.04%). That leaves out 1 whose repeat hadn't ended.", "products_less_reactants": {"enthalpy_at_298_K_kJ_per_mol": {"ωB97M-V": 5.3, "PBE0-D3(BJ)": 20.6, "r²SCAN-D4": 31.4, "ωB97M(2)": 15.0, "CCSD(T)": 1.5}, "agreement": "The 5 values leave its sign open, as at least one is within 4 kJ/mol of zero. They span 30 kJ/mol, or 567% of ωB97M-V's.", "its_parts_kJ_per_mol": {"ωB97M-V electronic energy": 9.7, "spin–orbit shift": 1.2, "PBE0-D3(BJ) zero-point energy": -6.5, "heating to 298 K": 0.9}, "PBE0-D3(BJ)_entropy_at_298_K_J_per_mol_K": 143, "ωB97M-V_Gibbs_energy_at_1_bar_kJ_per_mol": {"298 K": -37, "500 K": -68, "700 K": -97}, "D3(BJ)_dispersion's_part_of_PBE0's_value_kJ_per_mol": 11.3}, "the_broken_bond_in_PBE0-D3(BJ)": {"ligand": "CO", "distances_Å": {"Pt–C": 1.937}, "bond_order": 0.74, "relaxed_force_constant_N_per_m": 214, "ligand's_intrinsic_charge_e": -0.24, "ligand's_Bader_charge_e": -0.13, "electronic_energy_to_part_the_unrelaxed_fragments_kJ_per_mol": 159, "their_relaxation_afterwards_kJ_per_mol": {"the rest": -133, "the ligand": -1}}, "ceilings_on_the_rate": {"method": "A rough ceiling, as no path was searched: the equilibrium constant, times the rate at which the two products would rejoin if every collision of hard spheres 5 Å across did so, and at most kT/h. A barrier to rejoining, a change of spin or the need to line up makes the real rate lower, perhaps by powers of ten. It's the forward rate alone, in the high-pressure limit, so a small molecule at a reactor's pressure can be far slower, and a surface far faster. The rates aren't checked against measurements, and an error of 10 kJ/mol changes one 8-fold at 300 °C. The methods share their entropies, whose error can be tenfold too, and isn't in the spread.", "200 °C": "In every method it's at the cap that kT/h sets, 10^13.0 per s, so the energies don't limit it.", "300 °C": "In every method it's at the cap that kT/h sets, 10^13.1 per s, so the energies don't limit it.", "400 °C": "In every method it's at the cap that kT/h sets, 10^13.1 per s, so the energies don't limit it."}, "species": [{"species": "Pt(vtms)(CO)3", "name": "tricarbonyl(vinyltrimethylsilane)platinum", "formula": "C8H12O3PtSi", "spin": "singlet", "starts_relaxed": {"by the learned potential": 32, "by DFT, until clearly higher": 3}, "in_PBE0-D3(BJ)": {"bonds_to_the_centre": [{"ligand": "vtms", "count": 1, "binds": "by 2 of its 2 possible donor atoms", "distances_Å": {"Pt–C": [2.313, 2.342]}, "sum_of_those_bonds'_orders": 0.51, "ligand's_intrinsic_charge_e": -0.13}, {"ligand": "CO", "count": 2, "distances_Å": {"Pt–C": 1.937}, "bond_order": 0.74, "relaxed_force_constant_N_per_m": 214, "ligand's_intrinsic_charge_e": -0.24}, {"ligand": "CO", "count": 1, "distances_Å": {"Pt–C": 1.921}, "bond_order": 0.75, "relaxed_force_constant_N_per_m": 254, "ligand's_intrinsic_charge_e": -0.22}], "angles_degrees": {"C–Pt–C": [108, 112, 116], "C–Pt–vtms": [104, 105, 112]}, "centre's_charge_e": {"intrinsic": 0.82, "Bader": 0.3}, "dipole_moment_D": 2.49, "highest_filled_level_eV": -6.93, "orbital_gap_eV": 6.0, "zero_point_energy_kJ_per_mol": 469.5, "entropy_at_298_K_J_per_mol_K": 590, "strongest_harmonic_infrared_bands_[cm⁻¹,km/mol]": [[855, 139], [866, 181], [1277, 60], [2112, 2033], [2161, 387]], "atoms_Å": "Pt 0.000 0.000 0.000; C -0.553 -1.435 1.728; C 0.312 -2.137 0.906; Si 2.103 -2.515 1.334; C 3.244 -2.225 -0.117; C 2.144 -4.335 1.787; C 2.637 -1.499 2.811; H -1.625 -1.577 1.667; H -0.196 -0.972 2.640; H -0.157 -2.780 0.164; H 2.883 -2.734 -1.014; H 4.242 -2.611 0.104; H 3.335 -1.163 -0.347; H 1.487 -4.545 2.634; H 1.821 -4.958 0.949; H 3.156 -4.645 2.060; H 1.997 -1.683 3.677; H 3.655 -1.779 3.092; H 2.638 -0.427 2.609; C 1.115 1.231 0.996; O 1.761 2.012 1.514; C -1.830 0.542 -0.275; O -2.895 0.889 -0.471; C 0.756 -0.424 -1.714; O 1.185 -0.640 -2.746"}}, {"species": "Pt(vtms)(CO)2", "name": "dicarbonyl(vinyltrimethylsilane)platinum", "formula": "C7H12O2PtSi", "spin": "singlet", "starts_relaxed": {"by the learned potential": 32, "by DFT, until clearly higher": 1}, "in_PBE0-D3(BJ)": {"bonds_to_the_centre": [{"ligand": "vtms", "count": 1, "binds": "by 2 of its 2 possible donor atoms", "distances_Å": {"Pt–C": [2.121, 2.13]}, "sum_of_those_bonds'_orders": 0.88, "ligand's_intrinsic_charge_e": -0.36}, {"ligand": "CO", "count": 2, "distances_Å": {"Pt–C": 1.906}, "bond_order": 0.8, "relaxed_force_constant_N_per_m": 286, "ligand's_intrinsic_charge_e": -0.12}], "angles_degrees": {"C–Pt–C": [109], "C–Pt–vtms": [124, 126]}, "centre's_charge_e": {"intrinsic": 0.61, "Bader": 0.32}, "dipole_moment_D": 1.04, "highest_filled_level_eV": -7.27, "orbital_gap_eV": 5.32, "zero_point_energy_kJ_per_mol": 449.5, "entropy_at_298_K_J_per_mol_K": 536, "strongest_harmonic_infrared_bands_[cm⁻¹,km/mol]": [[853, 133], [866, 188], [1271, 80], [2124, 1053], [2172, 608]], "atoms_Å": "Pt 0.000 0.000 0.000; C 1.201 -0.691 -1.605; C 1.838 -1.011 -0.370; Si 1.917 -2.746 0.327; C 0.318 -3.653 -0.037; C 2.218 -2.668 2.173; C 3.345 -3.648 -0.490; H 0.694 -1.467 -2.170; H 1.573 0.124 -2.218; H 2.656 -0.355 -0.070; H 0.110 -3.686 -1.108; H -0.530 -3.169 0.454; H 0.373 -4.684 0.321; H 2.390 -3.669 2.576; H 3.098 -2.063 2.402; H 1.368 -2.237 2.705; H 3.433 -4.670 -0.113; H 3.205 -3.699 -1.572; H 4.292 -3.138 -0.300; C -1.516 0.796 -0.839; O -2.418 1.275 -1.336; C -0.163 0.174 1.893; O -0.273 0.291 3.018"}}, {"species": "CO", "name": "carbon monoxide", "formula": "CO", "smiles": "[C-]#[O+]", "spin": "singlet"}], "run_times": ["search over shapes, conformers and spins, with the learned potential OrbMol-v2, 3 runs (2 to 25 atoms): 11 to 304 s each on 4 vCPUs (AMD EPYC, Intel Xeon).", "PBE0-D3(BJ) relaxations and vibrations, in the DFT code, 2 runs (23 to 25 atoms): 401 to 1,000 s each on 16 vCPUs (AMD EPYC).", "single points in four functionals, with PBE0's charges and bond orders, in the DFT code, 2 runs (23 to 25 atoms): 176 to 178 s each on 16 vCPUs (AMD EPYC).", "PBE0-D3(BJ) relaxations and vibrations, in the DFT code (2 atoms): 6 s on 4 vCPUs (AMD EPYC).", "single points in four functionals, with PBE0's charges and bond orders, in the DFT code (2 atoms): 9 s on 4 vCPUs (AMD EPYC).", "PBE0 single points without and with spin–orbit coupling, in the DFT code, 2 runs (23 to 25 atoms): 32 to 53 s each on 8 vCPUs (AMD EPYC).", "CCSD(T) in a triple-zeta basis, and MP2 in a quadruple-zeta one, in the DFT code, 2 runs (23 to 25 atoms): 42 to 70 s each on one H200.", "PBE0 single points without and with spin–orbit coupling, in the DFT code (2 atoms): 3 s on 4 vCPUs (AMD EPYC).", "CCSD(T) in a triple-zeta basis, and MP2 in a quadruple-zeta one, in the DFT code (2 atoms): 3 s on 4 vCPUs (AMD EPYC).", "PBE0-D3(BJ) single points of the two unrelaxed fragments, in the DFT code (23 atoms): 52 s on 8 vCPUs (AMD EPYC)."]}